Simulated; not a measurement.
{"formula": "Ca2MgWO6", "space_group": "P2_1/c", "property": "point defect", "of": {"defect": "V on Mg's site"}, "method": {"name": "HSE06 supercell at one k-point, with the atoms held where r²SCAN left them after a search in PBEsol, and corrected for its size", "program": "VASP 6.6.1, with our DFT code for the band gap and the permittivities, and pydefect 0.10.1 for the correction", "known_error": "Twelve levels of V to Ni in five semiconductors, none an oxide or halide, lay 0.2 eV too near the valence band on average and up to 0.75."}, "notes": ["Charges from +3 to −3 were calculated, in a supercell of 80 atoms whose images lie 10.8 Å apart. There, at one mean-value k-point, away from Γ, VASP relaxed 36 defect structures with PBEsol, and then, with r²SCAN, the best at each charge that the defect held. A relaxation stops, often at its first step in the second functional, once it is predicted to gain under 4 meV more in the first or 8 meV in the second, and that gain is counted. One that runs out of steps may have up to 50 meV left. The size correction (after Kumagai and Oba) uses a static permittivity of 18 to 21 by axis.", "Where V has a partly filled d or f shell, its levels are less sure, since its structures and spins come from semilocal functionals, and a hybrid too can misplace such a shell.", "Only the nearest neighbours are listed, so longer bonds may be left out.", "In such a compound of W, HSE06's gap may be too wide as well as too narrow, and the levels' depths err with it.", "The remaining notes are on the crystal's structure and ground state.", "In a wide-gap oxide of Ti, V, Nb, Ta, Mo or W, the gap in r²SCAN is typically 0 to 15% below the measured edge of absorption, by our tests."], "caution": "Some of these results are doubtful; see the notes after them.", "structure": {"cell": {"a": 5.402, "b": 5.556, "c": 9.396, "beta": 124.95}, "sites": [["Ca", "4e", 0.2362, 0.0509, 0.7478], ["Mg", "2a", 0, 0, 0], ["W", "2d", 0.5, 0, 0.5], ["O", "4e", 0.17, 0.1953, 0.4563], ["O", "4e", 0.2589, 0.7162, 0.4509], ["O", "4e", 0.3483, 0.0276, 0.2595]], "relaxed_in": "r²SCAN", "starting_structure": "a measured one from the Crystallography Open Database"}, "values": {"host_band_gap_eV": 4.85, "stable_charges": null, "transition_levels": [{"charges": "+3/+2", "above_valence_band_eV": 1.91, "below_conduction_band_eV": 2.94}, {"charges": "+2/+1", "above_valence_band_eV": 2.73, "below_conduction_band_eV": 2.12}, {"charges": "+1/0", "above_valence_band_eV": 3.9, "below_conduction_band_eV": 0.95}, {"charges": "0/-1", "above_valence_band_eV": null, "below_conduction_band_eV": null}]}, "ground_state": {"method": "r²SCAN", "program": "our DFT code", "energy_above_hull_meV_per_atom": 0, "magnetic_order": "none"}, "notes_on_the_results": {"notes": ["VASP then ran HSE06 on seven of the defect's structures and on the perfect cell, with the atoms held. Those are the states that were stable in r²SCAN or might become so, with any other spin that lay lowest in PBEsol but that neither of the two could hold, and the hybrid hasn't tested any other charge. The valence-band top is the perfect cell's highest level, moved by r²SCAN's step from its k-point to the true top, and the gap of 4.8 eV is HSE06's by our DFT code. These values leave out spin–orbit coupling, which narrows the ground state's gap by 0.08 eV.", "The study in r²SCAN has these doubts. At a charge of −1, but for the move of the conduction-band bottom to HSE06's, electrons are bound hardly more deeply than in the perfect crystal, if at all, and may lie on the host. So that charge isn't counted. Whether a charge more negative than 0 is stable isn't known, since that turns on an energy that this method can't give. The hybrid ran only on its structures, so a level beside a charge of −1 isn't settled here either.", "As the Fermi level rises through the gap, the defect's charge seems to go from +3 to +2, then +1, then 0, then −1. (+3/+2) lies 1.91 eV above the valence-band top and 2.94 eV below the conduction-band bottom. (+2/+1) lies 2.73 eV above the valence-band top and 2.12 eV below the conduction-band bottom. (+1/0) lies 3.90 eV above the valence-band top and 0.95 eV below the conduction-band bottom. (0/−1) isn't settled, and came out 4.77 eV above the valence-band top and 0.08 eV below the conduction-band bottom.", "Counting from the valence-band top, the study from r²SCAN's energies, in the same gap, has (+3/+2) at 2.50 eV; (+2/+1) at 3.03 eV; (+1/0) at 3.64 eV; (0/−1) at 4.59 eV. Not all of that study's levels are settled.", "At a charge of +3, it has 6 O at 1.89 to 1.96 Å, where Mg had 6 O at 2.07 Å. At a charge of +2, with one unpaired electron and 88% of the atoms' spin on one V, it has 6 O at 1.88 to 2.01 Å, where Mg had 6 O at 2.07 Å. At a charge of +1, with two unpaired electrons and 93% of the atoms' spin on one V, it has 6 O at 2.00 to 2.02 Å, where Mg had 6 O at 2.07 Å. At a charge of 0, with three unpaired electrons and 77% of the atoms' spin on one V, it has 6 O at 2.03 Å, where Mg had 6 O at 2.07 Å. At a charge of −1, with two unpaired electrons and 69% of the atoms' spin on one V, it has 6 O at 2.01 to 2.04 Å, where Mg had 6 O at 2.07 Å.", "At a charge of −2, HSE06 leaves a force of 1.1 eV/Å, net of any in the perfect cell, on an atom of a localised state that misses being stable by 0.17 eV, so that state might gain up to some tenths of an eV by relaxing."]}, "run_times": {"this_property": ["Our DFT code, r²SCAN single point (20 atoms, 36 k-points): 10 s on 4 vCPUs (AMD EPYC).", "Our DFT code, HSE06 single point with band energies (20 atoms, 24 k-points, bands at 4 k-points): 66 s on 16 vCPUs (AMD EPYC).", "Our DFT code, r²SCAN single point with band energies (20 atoms, 90 k-points, bands at 4 k-points): 12 s on 4 vCPUs (AMD EPYC).", "Our DFT code, r²SCAN DFPT Γ-point phonons, permittivity and Born charges with their ground state (20 atoms, 36 k-points, further k-points of its own for the field's response): 56 s on 16 vCPUs (AMD EPYC).", "pydefect, finite-size charge corrections, 44 runs: 2 to 4 s each on 4 vCPUs, summing to 2.0 min.", "Its runs, timed or not, include those on the perfect crystal, and the semilocal search for the defect's structures."]}}